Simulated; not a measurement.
{"formula": "Y2Ir3CuAl4", "space_group": "P-4m2", "property": "optical response and colour of a metal", "method": {"name": "r²SCAN", "program": "dft", "known_error": "In our tests on 21 metals, its reflectance near 633 nm missed the measured one by 4 percentage points in the median, but by 19 to 28 in copper, TiN and AuAl₂, and in an earlier test by 38 in VN."}, "notes": ["The spectrum is that of independent particles, without local fields or spin–orbit coupling. The free electrons' damping isn't calculated, but taken as 0.1 eV. The transitions between bands are smeared by 0.1 eV, and their lifetimes, which would smooth peaks and dips, are left out.", "A reflectance is a flat surface's at normal incidence, and the colour is that of its mirror reflection in daylight. They and ε are means over polarisations. The film is free-standing and has that mean ε, and the sunlight is AM1.5G. The sphere is far smaller than the wavelength, and a value for a range is a mean over photon energy. The dip is the lowest clear local minimum from 390 to 750 nm, and its place is only rough.", "The lowest plasmon is taken as the first energy at which ε₁ rises through zero with an ε₂ under 2, or under 5 if that zero is sharp. The strongest peak of energy loss can lie far higher. Over 8 eV ε₁ often grazes zero, so the plasmon can be many eV wide, and another zero could have counted. Its energy hasn't been tested against measurement."], "structure": {"cell": {"a": 4.075, "c": 10.619}, "sites": [["Y", "2g", 0, 0.5, 0.2498], ["Ir", "1a", 0, 0, 0], ["Ir", "2g", 0, 0.5, 0.6395], ["Cu", "1b", 0.5, 0.5, 0], ["Al", "1c", 0.5, 0.5, 0.5], ["Al", "1d", 0, 0, 0.5], ["Al", "2g", 0, 0.5, 0.8737]], "relaxed_in": "r²SCAN", "starting_structure": "a calculated one from the Alexandria database"}, "values": {"unscreened_plasma_energy_of_free_electrons_eV": 4.42, "least_unscreened_plasma_energy_over_polarisations_eV": 3.21, "polarisation_of_plasmon_and_onset": "across c", "lowest_plasmon_eV": 16.27, "interband_onset_eV": null, "reflectance_percent": {"450 nm": 53, "550 nm": 52, "633 nm": 59, "650 nm": 60}, "permittivity_at_633_nm": {"ε1": -5.9, "ε2": 16}, "dip_in_reflectance": {"wavelength_nm": 510, "reflectance_percent": 49}, "interband_ε2": {"0.5 eV": 79, "0.75 eV": 48, "1 eV": 32, "1.25 eV": 24, "1.5 eV": 24, "2 eV": 15, "3 eV": 12, "5 eV": 7.6}, "plasmonic_quality_−ε1/ε2_at_633_nm": 0.37, "colour_CIELAB": {"L*": 78, "a*": 6, "b*": 1, "C*": 6}, "sunlight_absorbed_by_an_opaque_piece_percent": 37, "daylight_through_a_10_nm_film_percent": 30, "width_of_hyperbolic_range_eV": 0.0, "absorption_of_a_small_sphere_in_water_um2_per_um3": {"400 to 700 nm": 18, "700 to 1350 nm": 5.4}, "mean_interband_ε2_from_800_to_2500_nm": 37}, "ground_state": {"method": "r²SCAN", "program": "dft", "energy_above_hull_meV_per_atom": 70, "magnetic_order": "none"}, "notes_on_the_results": {"notes": ["The free electrons' plasma energy is 4.42 eV (4.9 across c and 3.2 along c). The plasmon is given for light polarised across c, where the crystal conducts best. That polarisation's ε₁ first rises through zero at 4.30 eV, but with an ε₂ of 5.8 that is too damped to count as a plasmon. The lowest zero that is sharp, or has little loss, is the plasmon at 16.27 eV.", "Up to 8 eV, the mean ε₂ of the transitions between bands has a local peak of 7.6 at 5.0 eV. For light polarised across c, the ε₂ of the transitions between bands is already over 1 at 0.3 eV, the lowest energy that is looked at, so no onset is given. A clear window, in which it stays under 1 just above the plasmon, is looked for only where the plasmon lies under 5 eV.", "At 633 nm, depending on the polarisation, it reflects 57% across c and 65% along c, a contrast of 8 points.", "The absorption of a small sphere of it in water has no strong, clear peak between 0.5 and 5 eV, but rises to 59 μm² per μm³ by 5 eV. The sphere's plasmon needs ε₁ near −3.5 and a small ε₂.", "From 5.84 eV to 6.74 eV, ε₁ is negative for one polarisation and positive for another, and that is the widest of several such stretches. But to count as hyperbolic it has to be larger in size than ε₂ in both, and no such range is 0.05 eV wide. Within that stretch it comes nearest at 6.24 eV, where ε is 1.1 + 5.2i across c and −0.96 + 5.3i along c."]}, "run_times": {"this_property": ["r²SCAN single point with independent-particle optics (10 atoms, 324 k-points, 162-point k-mesh for the optics, 135 bands, k·p interpolation between the k-points): 93 s on 4 vCPUs (AMD EPYC)."]}}